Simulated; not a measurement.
{"formula": "Ca2FeRhSn4", "space_group": "Amm2", "property": "electric field gradients and quadrupole couplings", "method": {"name": "r²SCAN", "program": "dft", "known_error": "In our tests on 74 crystals, none a known magnet or with a U, 83 quadrupole couplings lay typically 10% from the measured ones, but small ones can be far off, and in four salts with nearly degenerate d orbitals Fe's Mössbauer splittings were mostly 1.6 to 3 times too large."}, "notes": ["The gradients are for atoms at rest. Vzz is the tensor's principal value of largest size. A coupling is the size of eQVzz/h, for the isotope's tabulated quadrupole moment Q (Stone, IAEA, INDC(NDS)-0833, 2021). A site's number counts its element's sites in the structure's order.", "Spin–orbit coupling is left out, which can move the gradients at and beside Sn. In our tests it moved some heavy elements' by next to nothing, and Bi's in Bi₂Se₃ by over half.", "The gradients are those of the magnetic state, whose order, uneven filling of the orbitals or slight distortion can give a site a gradient or an asymmetry that the structure's symmetry forbids. Where it makes a site's atoms differ, the largest is given. An NQR line leaves out the hyperfine field of that order, which would split it.", "The remaining notes are on the crystal's structure and ground state.", "r²SCAN puts the magnetic metals Cr, Fe and Co too low in energy beside many of their compounds, so one that has been made can seem unstable, most of all where that element is among its competing phases.", "A non-collinear magnetic order, of which none was calculated, may be lower.", "r²SCAN can give a metal moments that are too large, or that the real one lacks, and can choose the wrong order."], "caution": "Some of these results are doubtful; see the notes after them.", "structure": {"cell": {"a": 7.537, "b": 4.279, "c": 11.153}, "sites": [["Ca", "2a", 0, 0, 0], ["Ca", "2b", 0.5, 0, 0.1329], ["Fe", "2a", 0, 0, 0.2778], ["Rh", "2b", 0.5, 0, 0.8571], ["Sn", "4c", 0.205, 0, 0.7136], ["Sn", "4c", 0.2975, 0, 0.4244]], "relaxed_in": "r²SCAN", "starting_structure": "a calculated one from the Open Quantum Materials Database"}, "values": {"sites": {"Ca1": {"Vzz_1e21_V_per_m2": 1.35, "asymmetry": 0.46, "Vzz_axis": "along a", "isotope": "43Ca", "quadrupole_coupling_size_MHz": 1.33, "highest_NQR_line_MHz": 0.279}, "Ca2": {"Vzz_1e21_V_per_m2": -2.24, "asymmetry": 0.84, "Vzz_axis": "along c (towards a neighbouring Rh)", "isotope": "43Ca", "quadrupole_coupling_size_MHz": 2.21, "highest_NQR_line_MHz": 0.439}, "Fe": {"Vzz_1e21_V_per_m2": -4.35, "asymmetry": 0.9}, "Rh": {"Vzz_1e21_V_per_m2": 3.3, "asymmetry": 0.68}, "Sn1": {"Vzz_1e21_V_per_m2": 12.9, "asymmetry": 0.43}, "Sn2": {"Vzz_1e21_V_per_m2": 15.4, "asymmetry": 0.21}}}, "ground_state": {"method": "r²SCAN", "program": "dft", "energy_above_hull_meV_per_atom": 101, "magnetic_order": "ferromagnetic"}, "notes_on_the_results": {"notes": ["At Fe, Rh, Sn1 and Sn2, a coarser mesh of k-points may change the gradient by up to a quarter, or by 0.04 × 10²¹ V/m² where it is small.", "Where the asymmetry is near 1, Vzz's sign and axis say little."]}, "run_times": {"this_property": ["r²SCAN single point with electric field gradients, with its SCF unconverged (8 atoms, 2,240 k-points, spin-polarised): 11 min on 16 vCPUs (Intel Xeon).", "r²SCAN single point with electric field gradients, 2 runs (8 atoms, spin-polarised): 1.7 min (2,240 k-points) and 5.3 min (1,080 k-points) on 16 vCPUs (AMD EPYC).", "Together these used 4.9 vCPU-hours."]}}